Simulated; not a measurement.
{"formula": "YZnPO", "space_group": "R-3m", "property": "point defect", "of": {"defect": "O vacancy"}, "method": {"name": "DD-RSH-CAM supercell at one k-point, with the atoms held where r²SCAN left them after a search in PBEsol, and corrected for its size", "program": "VASP 6.6.1, with our DFT code for the band gap and the permittivities, and pydefect 0.10.1 for the correction", "known_error": "Seven anion vacancies' levels were 0.2 eV from measured ones on average."}, "notes": ["Charges from +2 to 0 were calculated, in a supercell of 56 atoms whose images lie 10.3 Å apart. There, at one mean-value k-point, away from Γ, VASP relaxed five defect structures with PBEsol, and then, with r²SCAN, the best at each charge that the defect held. A relaxation stops, often at its first step in the second functional, once it is predicted to gain under 4 meV more in the first or 8 meV in the second, and that gain is counted. One that runs out of steps may have up to 50 meV left. The size correction (after Kumagai and Oba) uses a static permittivity of 16 to 21 by axis.", "In our tests on nine oxides of Zn, Cd or main-group metals, DD-RSH-CAM's gap was always wider than the measured one, by 0.7 eV on average. So this gap may be too wide, and levels may lie nearer one edge or both than is given.", "The remaining notes are on the crystal's structure and ground state.", "The gap in r²SCAN is typically 20 to 30% too narrow, by our tests."], "caution": "Some of these results are doubtful; see the notes after them.", "values": {"host_band_gap_eV": 2.28, "stable_charges": [2, 1, 0], "further_charges_may_be_stable": true, "transition_levels": [{"charges": "+2/+1", "above_valence_band_eV": 0.49, "below_conduction_band_eV": 1.79}, {"charges": "+1/0", "above_valence_band_eV": 1.09, "below_conduction_band_eV": 1.19}]}, "structure": {"cell": {"a": 3.875, "c": 30.299}, "sites": [["Y", "6c", 0, 0, 0.1203], ["Zn", "6c", 0, 0, 0.3037], ["P", "6c", 0, 0, 0.3877], ["O", "6c", 0, 0, 0.1945]], "relaxed_in": "r²SCAN", "starting_structure": "a calculated one from the Materials Project"}, "ground_state": {"method": "r²SCAN", "program": "our DFT code", "energy_above_hull_meV_per_atom": 0, "magnetic_order": "none"}, "notes_on_the_results": {"notes": ["VASP then ran DD-RSH-CAM on three of the defect's structures and on the perfect cell, with the atoms held. Those are the states that were stable in r²SCAN or might become so, and the hybrid hasn't tested any other charge. The valence-band top is the perfect cell's highest level, moved by r²SCAN's step from its k-point to the true top, and the gap of 2.3 eV is DD-RSH-CAM's by our DFT code. DD-RSH-CAM's share of exact exchange falls from 100% at short range to 13% at long range, which is the inverse of the crystal's electronic permittivity, and is half way between at 0.4 Å.", "As the Fermi level rises through the gap, the defect's charge goes from +2 to +1, then 0. (+2/+1) lies 0.49 eV above the valence-band top and 1.79 eV below the conduction-band bottom. (+1/0) lies 1.09 eV above the valence-band top and 1.19 eV below the conduction-band bottom. No negative state was found to be stable in the gap.", "Counting from the valence-band top, the study from r²SCAN's energies, in HSE06's gap of 2.0 eV, has (+2/+1) at 0.33 eV; (+1/0) at 0.96 eV. That puts (+2/+1) 1.72 eV and (+1/0) 1.09 eV below HSE06's conduction-band bottom.", "At a charge of +2, its 4 nearest Y (at first 2.25 to 2.31 Å away) move about 0.25 Å outwards. At a charge of +1, with one unpaired electron and 76% of the atoms' spin on four Y, its 4 nearest Y (at first 2.25 to 2.31 Å away) move about 0.15 Å outwards. At a charge of 0, its 4 nearest Y (at first 2.25 to 2.31 Å away) move about 0.1 Å outwards.", "No run was made at a negative charge, since the search stops where PBEsol shows no level of the defect's own for more electrons, so such a state isn't ruled out.", "The study in r²SCAN has these doubts, which the hybrid hasn't tested. With the Fermi level at the conduction-band bottom, P on O's site and a distant vacancy of P together cost 0.7 eV less, so there this vacancy may turn into such a pair.", "The remaining notes are on the crystal's structure and ground state.", "Learned potentials relaxed some other structures of this formula and put them higher, and DFT didn't calculate them, so one may still be lower."]}, "run_times": {"this_property": ["Our DFT code, r²SCAN DFPT permittivity and Born charges with their ground state (8 atoms, 121 k-points, further k-points of its own for the field's response): 18 s on 16 vCPUs (AMD EPYC).", "Our DFT code, RPA@r²SCAN dielectric matrix at one q-point with its ground state (8 atoms, 4 k-points, 1,179 empty bands, 150 eV screening cutoff): 8 s on 16 vCPUs (AMD EPYC).", "Our DFT code, DD-RSH-CAM single point (8 atoms, 100 k-points): 14 s on 16 vCPUs (AMD EPYC).", "Our DFT code, DD-RSH-CAM's screened stand-in single point with band energies (8 atoms, 100 k-points, bands at 2 k-points): 52 s on 16 vCPUs (AMD EPYC).", "Our DFT code, r²SCAN single point (8 atoms, 100 k-points): 6 s on 4 vCPUs (AMD EPYC).", "Our DFT code, HSE06 single point with band energies (8 atoms, 100 k-points, bands at 2 k-points): 32 s on 16 vCPUs (AMD EPYC).", "Our DFT code, r²SCAN single point with band energies (8 atoms, 169 k-points, bands at 4 k-points): 7 s on 4 vCPUs (AMD EPYC).", "Our DFT code, r²SCAN DFPT Γ-point phonons, permittivity and Born charges with their ground state (8 atoms, 121 k-points, further k-points of its own for the field's response): 25 s on 16 vCPUs (AMD EPYC).", "pydefect, finite-size charge corrections, 7 runs: 2 to 3 s each on 4 vCPUs (AMD EPYC), summing to 18 s.", "Its runs, timed or not, include those on the perfect crystal, and the semilocal search for the defect's structures."]}}